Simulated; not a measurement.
{"formula": "Ni6AsP", "space_group": "Amm2", "property": "relaxed structure and formation energy", "method": {"name": "r²SCAN", "program": "dft", "known_error": "On compounds other than oxides and halides in our tests, it missed measured formation enthalpies by 0.06 eV per atom and volumes by 1.6% on average. Its competing phases and elements may have used any of our builds. Put on one zero, their energies agreed within 0.13 meV per atom in nine of ten, but about one magnetic run in fifty ended in another state."}, "notes": ["A learned potential took the relaxation's first steps, and DFT finished it. No distortion of lower symmetry was looked for, except any that an order of spins or orbitals brings, so the crystal may be unstable against one.", "The hull is built from a list of measured and predicted phases of these elements, in the same method. Most of those were relaxed by a learned potential and then loosely by DFT, which in a few left the potential's cell as it was.", "In our tests the cohesive energies of 22 transition metals missed by 0.4 eV per atom on average, and a compound carries its elements' errors in proportion.", "The states at the Fermi level are averaged over about 0.1 eV.", "A label such as Ni1 counts that element's sites, in the structure's order.", "Our list of phases has no other structure of this formula, so none was compared."], "values": {"formation_energy_eV_per_atom": -0.238, "energy_above_hull_meV_per_atom": 76, "cohesive_energy_eV_per_atom": 4.51, "band_gap_eV": 0.0, "states_at_fermi_level_per_eV_per_atom": 0.71, "unenhanced_sommerfeld_coefficient_mJ_per_K2_per_mol_of_atoms": 1.67, "density_g_per_cm3": 8.59, "volume_Å3_per_atom": 11.07, "magnetic_order": "none", "dimensions_of_bonding": 3, "is_polar": true, "nearest_neighbours_Å": {"Ni–P": 2.23, "Ni–As": 2.34}, "neighbours": {"Ni1": "2 P at 2.27 Å and 10 Ni at 2.45 to 2.61 Å", "Ni2": "2 As at 2.35 Å and 10 Ni at 2.45 to 2.63 Å", "Ni3": "2 P at 2.29 Å, 2 As at 2.48 and 2.70 Å and 9 Ni at 2.52 to 2.78 Å", "Ni4": "2 P at 2.23 and 2.94 Å, 2 As at 2.34 Å and 9 Ni at 2.51 to 2.87 Å", "As": "10 Ni at 2.34 to 2.70 Å", "P": "10 Ni (8 at 2.23 to 2.29 and 2 at 2.94 Å)"}, "lowest_mixture_of_other_formulas": [{"formula": "Ni3P", "space_group": "I-4", "share_of_atoms": 0.5, "formation_energy_eV_per_atom": -0.438, "structure_is_from": "the Materials Project"}, {"formula": "Ni12As5", "space_group": "I4/m", "share_of_atoms": 0.425, "formation_energy_eV_per_atom": -0.224, "structure_is_by_analogy": true}, {"formula": "Ni", "share_of_atoms": 0.075}], "energy_above_that_mixture_meV_per_atom": 76}, "structure": {"cell": {"a": 3.519, "b": 6.431, "c": 7.829}, "sites": [["Ni", "2a", 0, 0, 0], ["Ni", "2b", 0.5, 0, 0.2171], ["Ni", "4d", 0, 0.1961, 0.7208], ["Ni", "4e", 0.5, 0.2231, 0.4883], ["As", "2a", 0, 0, 0.4153], ["P", "2b", 0.5, 0, 0.8159]], "relaxed_in": "r²SCAN", "before_relaxation": {"source": "a calculated one from the Alexandria database", "space_group": "Amm2", "cell": {"a": 3.566, "b": 6.519, "c": 7.864}, "sites": [["Ni", "2a", 0, 0, 0], ["Ni", "2b", 0.5, 0, 0.218], ["Ni", "4d", 0, 0.1963, 0.7213], ["Ni", "4e", 0.5, 0.2231, 0.4884], ["As", "2a", 0, 0, 0.4177], ["P", "2b", 0.5, 0, 0.8155]]}}, "notes_on_the_results": {"notes": ["Through its 2 P, Ni1 shares edges with 2 Ni, and corners with 14 Ni (Ni–P–Ni 67 to 143°). Through its 2 As, Ni2 shares edges with 2 Ni, and corners with 14 Ni (Ni–As–Ni 66 to 136°). Through their 2 As and 2 P, Ni3 and Ni4 each share a face with 1 Ni, edges with 7 Ni, and corners with 19 Ni (Ni–As/P–Ni 66 to 156°).", "The formation energy is relative to ferromagnetic fcc Ni, black As (not its usual form) and black P (measured enthalpies usually start from red P or else from white P, which lies higher).", "No lower state came from starting with parallel or opposed spins."]}, "run_times": {"relaxation_and_ground_state": ["The learned potential PET-OMat, first guess at the structure, which DFT may not use (8 atoms): 7 s on 4 vCPUs (AMD EPYC).", "r²SCAN single point, 14 runs (8 atoms): from 10 s (336 k-points, light settings) to 32 s (336 k-points, spin-polarised, light settings) on 4 vCPUs (AMD EPYC), summing to 4.7 min.", "r²SCAN relaxation (8 atoms, 432 k-points, 6 steps): 11 s on 16 vCPUs (AMD EPYC).", "r²SCAN single point with band energies (8 atoms, 512 k-points, bands at 418 k-points): 15 s on 16 vCPUs (AMD EPYC).", "Together these used 26 vCPU-minutes."]}}